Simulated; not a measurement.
{"formula": "Ta2O5", "space_group": "C2", "property": "second-order optical susceptibility", "method": {"name": "r²SCAN perturbation theory to third order, for the electrons at low frequency with the ions held", "program": "Our DFT code, with our own scripts for the figures over directions", "known_error": "In our tests on 17 crystals with gaps over 1.5 eV in r²SCAN, a main entry was typically 15% from the one measured with infrared light and at worst 3 times it, in NaNO₂, and small entries were far rougher."}, "notes": ["The response has local fields but no excitons, and keeps r²SCAN's own gap, which is about 2.9 eV on its k-mesh, though a mesh can miss the band edges.", "d is half of χ⁽²⁾, in Voigt's notation with x along a, y along b and z normal to both. Symmetry, and Kleinman's at low frequency, gives the entries that aren't listed, and all change sign in the inverted crystal.", "A powder's d is Kurtz and Perry's root mean square over orientations, which ignores phase matching. The largest d is a size, without its sign.", "The values leave out spin–orbit coupling.", "The remaining notes are on the crystal's structure and ground state.", "The gap in r²SCAN is typically 20 to 30% too narrow, by our tests."], "caution": "Some of these results are doubtful; see the notes after them.", "structure": {"cell": {"a": 6.028, "b": 5.129, "c": 5.768, "beta": 118.21}, "sites": [["Ta", "4c", 0.1906, 0, 0.7938], ["O", "2a", 0, 0.7608, 0], ["O", "4c", 0.0751, 0.3295, 0.8522], ["O", "4c", 0.1751, 0.9763, 0.4597]], "relaxed_in": "r²SCAN", "starting_structure": "a calculated one from the Materials Project"}, "values": {"powder_d_pm_per_V": 4.95, "largest_d_with_pump_and_harmonic_polarised_alike_pm_per_V": 7.7, "light_polarised_for_that_d": "at θ = 38° from z and φ = 116° from x", "d_pm_per_V": {"d23": -6.58, "d16": -3.22, "d22": 2.13, "d14": 1.26}, "refractive_indices_for_light_polarised": {"along b": 2.19, "at θ = 72° from z and φ = 180° from x": 2.296, "at θ = 18° from z and φ = 0° from x": 2.531}, "miller_ratio_pm_per_V": 0.055}, "measured": ["Measured on Ta2O5 (phase not stated): refractive index 2.24 (single crystal, at 514.5 nm).", "Measured on Ta2O5 (phase not stated): refractive index 2.28 (at 400 nm)."], "ground_state": {"method": "r²SCAN", "program": "our DFT code", "energy_above_hull_meV_per_atom": 413, "magnetic_order": "none"}, "repeats": [{"of": "the static χ⁽²⁾", "report": ["Static χ⁽²⁾: ABINIT reaches it only in the LDA, so both programs were run in that, on the same structure. ABINIT, with norm-conserving potentials, gives a powder's d of 4.95 pm/V, and our DFT code 5.07. With their difference added, in proportion, to the tensor in r²SCAN, the powder's d is 4.83 pm/V, and the largest with pump and harmonic polarised alike 7.55.", "The repeat adds ABINIT's difference from our DFT code, which is known only in the LDA. So it tests neither our DFT code's nonlinear response in any other functional, nor our own scripts, which work out the figures for both codes."], "run_times": {"this_calculation": ["Our DFT code, LDA DFPT Raman tensors and χ⁽²⁾ with their ground state (7 atoms, 144 k-points, 144-point k-mesh for the density and further k-points of its own for the field's response): 24 s on 16 vCPUs (AMD EPYC)."]}}], "notes_on_the_results": {"notes": ["Miller's ratio is the powder's d over the cube of the mean linear susceptibility. The run bounds its own numerical error at 0.01 pm/V in an entry of d.", "A polar vibration, at 21i cm⁻¹, is too near zero to tell whether the crystal would distort.", "The remaining notes are on the crystal's structure and ground state.", "The crystal lies 413 meV per atom above another structure of this formula, one built by analogy with a form of Nb₂O₅, in space group C2/c."]}, "run_times": {"this_property": ["Our DFT code, r²SCAN DFPT Raman tensors and χ⁽²⁾ with their ground state (7 atoms, 48 k-points, 144-point k-mesh for the density and further k-points of its own for the field's response): 33 s on 16 vCPUs (AMD EPYC)."]}}